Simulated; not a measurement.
{"formula": "Y4NiRu2", "space_group": "R-3m", "property": "orbital make-up of the electronic states", "method": {"name": "r²SCAN, with Löwdin's projections of the states", "program": "our DFT code", "known_error": "In our tests on 61 crystals, our DFT code and VASP agreed within 0.05 eV on a centre and 1 point on a share nine times in ten, but another choice of orbitals often changes a share by 10 to 60% of itself, and typically moves a centre by 0.1 eV, or by 0.3 for an early metal's d and 0.7 for a metal's p."}, "notes": ["Our DFT code projects the states on free atoms' orbitals, made orthogonal by Löwdin's method, and our own script averages over energy, so counts and shares are approximate.", "A shell's centre is the mean energy of the middle 80% of its filled states, over all its element's atoms, and its marks are the means around their 10% and 90% points. Its count includes its share of the bonds, so a formally empty shell has one too.", "Energies are from the Fermi level, and states are counted down to −12 eV, or −17 for Y 4d. A shell may have gaps between its marks, so its centre is a mean and needn't be a level. Weight in a distant band can pull a mark far out, and the centre too.", "Densities of states are of both spins, and are converged to about 5%, except beside narrow peaks and in dips. Those at the Fermi level are averaged over about 0.1 eV, so beside a steep edge they take in its tail.", "The rest of the states lies in shells that aren't named, such as most elements' outer s, or in no orbital, as between the atoms. Most metals' empty p shells aren't projected on, so their neighbours' counts and shares take in part of that weight.", "The d shell of Y is wide enough to take in part of the neighbours' states, so its weight in the filled states and at the Fermi level can be too high."], "structure": {"cell": {"a": 4.769, "c": 23.425}, "sites": [["Y", "6c", 0, 0, 0.1256], ["Y", "6c", 0, 0, 0.3761], ["Ni", "3a", 0, 0, 0], ["Ru", "6c", 0, 0, 0.2525]], "relaxed_in": "r²SCAN", "starting_structure": "a calculated one from the Alexandria database"}, "values": {"filled_shells": {"Y 4d": {"electrons_per_atom": 2.0, "centre_eV": -1.71, "lower_mark_eV": -2.9, "upper_mark_eV": -0.4}, "Ni 3d": {"electrons_per_atom": 8.9, "centre_eV": -1.48, "lower_mark_eV": -2.4, "upper_mark_eV": -0.7}, "Ru 4d": {"electrons_per_atom": 7.6, "centre_eV": -1.55, "lower_mark_eV": -2.4, "upper_mark_eV": -0.8}}, "states_at_the_fermi_level_per_eV_per_atom": 0.47, "mean_states_per_eV_per_atom_in_ranges_from_the_fermi_level": {"−1.5 to 0 eV": 1.64, "−0.3 to 0 eV": 0.6, "0 to 0.3 eV": 0.42, "0 to 1.5 eV": 0.56}, "shares_at_the_fermi_level_percent": {"Y 4d": 56, "Ru 4d": 16, "Ni 3d": 9, "the rest": 19}, "states_at_the_fermi_level_per_eV_per_atom_of_its_element": {"Y 4d": 0.46, "Ni 3d": 0.31, "Ru 4d": 0.27}}, "ground_state": {"method": "r²SCAN", "program": "our DFT code", "energy_above_hull_meV_per_atom": 55, "magnetic_order": "none"}, "notes_on_the_results": {"notes": ["Within 1.5 eV of the Fermi level the density of states, per eV and atom and averaged over about 0.1 eV, is highest (3.51) at −1.45 eV. It stays above half of that from −1.78 to −0.88 eV, which reaches beyond those 1.5 eV. Within 1.5 eV of the Fermi level it is lowest (0.40) at +0.15 eV."]}, "run_times": {"this_property": ["Our DFT code, r²SCAN single point with density of states (7 atoms, 9×9×9 k-mesh, 16×16×16 k-mesh for the density of states): 23 s on 16 vCPUs (AMD EPYC)."]}}